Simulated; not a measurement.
{"formula": "Ba2LaZrO6", "space_group": "C2/m", "property": "relaxed structure and formation energy", "method": {"name": "r²SCAN", "program": "dft", "known_error": "On oxides and halides in our tests, it missed measured formation enthalpies by 0.07 eV per atom and volumes by 1% on average. Its competing phases and elements may have used any of our builds. Put on one zero, their energies agreed within 0.13 meV per atom in nine of ten, but about one magnetic run in fifty ended in another state."}, "notes": ["A learned potential took the relaxation's first steps, and DFT finished it. No distortion of lower symmetry was looked for, except any that an order of spins or orbitals brings, so the crystal may be unstable against one.", "The hull is built from a list of measured and predicted phases of these elements, in the same method. Most of those were relaxed by a learned potential and then loosely by DFT, which in a few left the potential's cell as it was.", "In our tests the cohesive energies of 22 transition metals missed by 0.4 eV per atom on average, and a compound carries its elements' errors in proportion.", "The states at the Fermi level are averaged over about 0.1 eV.", "A label such as O1 counts that element's sites, in the structure's order.", "The formation energy is relative to bcc Ba, double hcp La, ω-Zr (lower in r²SCAN than its usual form) and O₂ molecules.", "Our list of phases has no other structure of this formula, so none was compared.", "r²SCAN can give a metal moments that are too large, or that the real one lacks, and can choose the wrong order."], "caution": "Some of these results are doubtful; see the notes after them.", "values": {"formation_energy_eV_per_atom": -3.191, "energy_above_hull_meV_per_atom": 127, "cohesive_energy_eV_per_atom": 6.26, "band_gap_eV": 0.0, "states_at_fermi_level_per_eV_per_atom": 0.66, "unenhanced_sommerfeld_coefficient_mJ_per_K2_per_mol_of_atoms": 1.56, "density_g_per_cm3": 5.93, "volume_Å3_per_atom": 16.82, "magnetic_order": "ferromagnetic", "kind_of_order_is_decided_in_this_method": true, "net_moment_μB_per_formula_unit": 1.0, "dimensions_of_bonding": 3, "is_polar": false, "nearest_neighbours_Å": {"Zr–O": 2.1, "La–O": 2.36, "Ba–O": 2.68}, "neighbours": {"Ba": "12 O at 2.68 to 3.57 Å [distorted BaO₁₂ cuboctahedron]", "La": "6 O (4 at 2.36 and 2 at 2.38 Å) [LaO₆ octahedron, angles 86 to 94°]", "Zr": "6 O (4 at 2.10 and 2 at 2.11 Å) [ZrO₆ octahedron]", "O1": "1 Zr at 2.11 Å, 1 La at 2.38 Å and 3 Ba (1 at 2.68 and 2 at 3.14 Å)", "O2": "1 Zr at 2.10 Å, 1 La at 2.36 Å and 4 Ba (2 at 2.77 to 2.81 and 2 at 3.38 to 3.49 Å)"}, "shortest_distances_of_other_pairs_Å": {"Ba–Zr": 3.75, "Ba–La": 3.77}, "lowest_mixture_of_other_formulas": [{"formula": "Ba3Zr2O7", "space_group": "I4/mmm", "share_of_atoms": 0.6, "formation_energy_eV_per_atom": -3.473, "structure_is_from": "the Materials Project"}, {"formula": "La2O3", "space_group": "P-3m1", "share_of_atoms": 0.25, "formation_energy_eV_per_atom": -3.683, "structure_is_from": "the Materials Project"}, {"formula": "BaO2", "space_group": "I4/mmm", "share_of_atoms": 0.15, "formation_energy_eV_per_atom": -2.087, "structure_is_from": "the Materials Project"}], "energy_above_that_mixture_meV_per_atom": 127}, "structure": {"cell": {"a": 10.673, "b": 6.163, "c": 6.241, "beta": 124.95}, "sites": [["Ba", "4i", 0.2476, 0, 0.7375], ["La", "2a", 0, 0, 0], ["Zr", "2d", 0, 0.5, 0.5], ["O", "4i", 0.2671, 0, 0.1851], ["O", "8j", 0.0471, 0.2619, 0.3147]], "relaxed_in": "r²SCAN", "before_relaxation": {"source": "a calculated one from the Alexandria database", "space_group": "C2/m", "cell": {"a": 10.778, "b": 6.229, "c": 6.292, "beta": 124.93}, "sites": [["Ba", "4i", 0.2477, 0, 0.7366], ["La", "2a", 0, 0, 0], ["Zr", "2d", 0, 0.5, 0.5], ["O", "4i", 0.2659, 0, 0.1852], ["O", "8j", 0.0463, 0.2612, 0.3125]]}}, "notes_on_the_results": {"notes": ["Through its 12 O, Ba shares faces with 6 Ba, 4 La and 4 Zr, and corners with 12 Ba. Through its 6 O, La shares faces with 8 Ba, and corners with 6 Zr. Through its 6 O, Zr shares faces with 8 Ba, and corners with 6 La.", "The crystal's carriers and moments are those of holes in its anions' p bands. A functional without exact exchange spreads such holes too far, and so can a hybrid on the same symmetric structure. A real crystal would probably trap them, on single anions or in bonds between two, and not be a magnetic metal."]}, "run_times": {"relaxation_and_ground_state": ["The learned potential PET-MAD, first guess at the structure, which DFT may not use (10 atoms): 18 s on 4 vCPUs (AMD EPYC).", "r²SCAN single point, 7 runs (10 atoms): from 10 s (60 k-points, spin-polarised) to 31 s (162 k-points, spin-polarised, light settings) on 4 vCPUs (AMD EPYC), summing to 2.3 min.", "r²SCAN single point, 3 runs: from 10 s (10 atoms, 8×8×8 k-mesh) to 22 s (10 atoms, 8×8×8 k-mesh, spin-polarised) on 16 vCPUs (AMD EPYC), summing to 49 s.", "r²SCAN relaxation (10 atoms, 6×6×6 k-mesh, spin-polarised, 5 steps): 16 s on 16 vCPUs (AMD EPYC).", "r²SCAN single point with band energies, 3 runs (10 atoms, 8×8×8 k-mesh, spin-polarised): from 21 s (bands at 50 k-points) to 29 s (bands at 353 k-points) on 16 vCPUs (AMD EPYC), summing to 73 s.", "Together these used 47 vCPU-minutes."]}}